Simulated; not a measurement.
{"formula": "BaTa2O6", "space_group": "P-31m", "property": "point defect", "of": {"defect": "Fe on Ta's site"}, "method": {"name": "r²SCAN supercell at one k-point, searched from several starting structures in PBEsol, relaxed in VASP, given its energies by single points in our DFT code, corrected for its size, and set against HSE06's band edges", "program": "VASP 6.6.1 for the supercells' structures, with our DFT code for their energies, our DFT code for the band edges and the permittivity, and pydefect 0.10.1 for the correction", "known_error": "Twenty-nine levels of Ti to Cu, nearly all in tetrahedral semiconductors, were 0.2 eV from measured ones on average, but both in gaps of over 3.5 eV were 0.8 too high; formation energies were 0.5 eV off for Schottky and Frenkel pairs, nearly all in halides, and a like calculation of neutral oxygen vacancies was 0.8 eV off. All those tests but the oxygen vacancies' had VASP's energies for the supercells, and not our DFT code's. The cells weren't relaxed again in our DFT code, which would usually change the energies only slightly. A capture's relaxation and emission peak are more sensitive to that."}, "notes": ["Charges from +1 to −3 were calculated, in a supercell of 72 atoms whose images lie 10.7 Å apart. There, at one mean-value k-point, away from Γ, VASP relaxed 24 defect structures with PBEsol, and then, with r²SCAN, the best at each charge that the defect held. A relaxation stops, often at its first step in the second functional, once it is predicted to gain under 4 meV more in the first or 8 meV in the second, and that gain is counted. One that runs out of steps may have up to 50 meV left. The size correction (after Kumagai and Oba) uses a static permittivity of 9.5 to 18.3 by axis.", "The remaining notes are on the crystal's structure and ground state.", "In a wide-gap oxide of Ti, V, Nb, Ta, Mo or W, the gap in r²SCAN is typically 0 to 15% below the measured edge of absorption, by our tests."], "caution": "Some of these results are doubtful; see the notes after them.", "structure": {"cell": {"a": 5.351, "c": 5.679}, "sites": [["Ba", "1a", 0, 0, 0], ["Ta", "2d", "1/3", "2/3", 0.5], ["O", "6k", 0.3953, 0, 0.303]], "relaxed_in": "r²SCAN", "starting_structure": "a calculated one from the Alexandria database"}, "values": {"host_band_gap_eV": 5.93, "stable_charges": [1, 0, -1, -2, -3], "transition_levels": [{"charges": "+1/0", "above_valence_band_eV": 0.65, "below_conduction_band_eV": 5.28}, {"charges": "0/-1", "above_valence_band_eV": 2.47, "below_conduction_band_eV": 3.46}, {"charges": "-1/-2", "above_valence_band_eV": 2.94, "below_conduction_band_eV": 2.99}, {"charges": "-2/-3", "above_valence_band_eV": 5.28, "below_conduction_band_eV": 0.66}], "formation_energy_with_fermi_level_at_valence_band_top_eV": {"+1": 0.68, "0": 1.33, "-1": 3.8, "-2": 6.74, "-3": 12.02}, "formation_energy_with_fermi_level_in_mid_gap_eV": 0.81, "growth_for_these_energies": {"favours_the_defect": "most", "chemical_potentials_from_elements_at_0_K_eV": {"Fe": -2.57, "Ta": -8.48}, "in_equilibrium_with": ["O₂ gas at 1000 K and 1 bar", "solid Ba₅Ta₄O₁₅ from the Materials Project", "solid Fe₂O₃ from the Materials Project"]}, "unpaired_electrons": {"+1": 4, "0": 3, "-1": null, "-2": 5, "-3": 4}, "capture_of_a_carrier": {"charge_before": -1, "captures": "electron", "zero_phonon_line_eV": 2.99, "relaxation_energy_eV": 1.37, "mean_phonon_energy_meV": 71, "huang_rhys_factor": null, "classical_barrier_to_nonradiative_capture_eV": 0.48, "emission_peak_if_radiative_eV": 1.62, "emission_width_at_300_K_eV": 0.78}}, "ground_state": {"method": "r²SCAN", "program": "our DFT code", "energy_above_hull_meV_per_atom": 17, "magnetic_order": "none"}, "notes_on_the_results": {"notes": ["Aligned by the mean electrostatic potential, HSE06's valence-band top lies 0.71 eV below r²SCAN's, and its conduction-band bottom 0.39 eV above r²SCAN's, whose gap is 4.84 eV with the supercell's settings. These values leave out spin–orbit coupling, which narrows the ground state's gap by 0.05 eV. Unless it is said below, a deep level stays put while those edges move, so its depth changes by that edge's shift.", "The formation energies and levels are from single points in our DFT code with r²SCAN, at the same k-point, on the structures that VASP relaxed: the perfect cell's and the defect's at charges of +1, 0, −1, −2 and −3. The elements' energies are our DFT code's too, as the chemical potentials are. The structures, the spins, the orbitals that decide which states count and the relaxation that follows a capture are VASP's. So are r²SCAN's own gap and band edges above, and the energy by which the perfect crystal traps a carrier, which therefore compares only roughly with the energies here.", "At a charge of −3, with four unpaired electrons and 90% of the atoms' spin on one Fe, it has 6 O at 2.01 to 2.23 Å, where Ta had 6 O at 1.99 Å. At a charge of −2, with five unpaired electrons and 85% of the atoms' spin on one Fe, it has 6 O at 2.03 Å, where Ta had 6 O at 1.99 Å. At a charge of −1, with four unpaired electrons and 88% of the atoms' spin on one Fe, it has 6 O at 1.86 to 2.13 Å, where Ta had 6 O at 1.99 Å. At a charge of 0, with three unpaired electrons and 92% of the atoms' spin on one Fe, it has 6 O at 1.87 Å, where Ta had 6 O at 1.99 Å. At a charge of +1, with four unpaired electrons and 67% of the atoms' spin on one Fe, it has 6 O at 1.80 to 1.90 Å, where Ta had 6 O at 1.99 Å.", "At a charge of −1 the defect can capture an electron from the conduction-band bottom, which frees 2.99 eV. The atoms then move, by 5.4 amu^½ Å in mass-weighted distance, and give 1.37 eV to phonons, so the emission peaks at 1.62 eV. Of that relaxation, 0.36 eV is the correction for the cell's size, mostly for the ions' polarisation beyond it. The motion and its forces are only those within the cell. By the forces that set off that motion, the phonons' mean energy is 71 meV, and so the Huang–Rhys factor is 19. That makes the band 0.74 eV wide at half its height in the cold, and 0.78 eV at 300 K. The two states' parabolas cross 0.48 eV up, which is the classical barrier to capture without light. Any error in HSE06's gap passes into these energies. Stiff modes rule the phonons' mean energy, and far softer ones the atoms' motion, so that Huang–Rhys factor can't be trusted. This isn't the light of a transition within Fe's own d or f shells, which wasn't calculated. The electron is taken from its band's edge, though by this method it first traps itself in this crystal, by 0.99 eV, which would lower the zero-phonon line by as much. In our tests in GaN, this method's emission peaks were 0.15 to 0.9 eV too low.", "Where Fe has a partly filled d or f shell, its levels are less sure, since r²SCAN misplaces such a shell. The spin isn't settled, since with two unpaired electrons the charge of −1 lies only about 0.14 eV higher than with four.", "O₂ is taken as no richer than at 1000 K and 1 bar, and all else is at 0 K. With the Fermi level less than 2.56 eV below the conduction-band bottom its energy is below zero, so it would form until it had pushed the Fermi level back.", "The size correction reaches 1.7 eV, so the energy at a charge of −3 is less sure. The level (+1/0) lies inside r²SCAN's own valence band, and would leave the gap if it moved with that edge to HSE06's. By this method, the last hole at a charge of +1 is bound hardly more deeply, if at all, than one that traps itself in the perfect crystal, which gains 0.75 eV with its self-interaction avoided. So it may belong or pass to the host, and that charge may not be stable. By this method, the last electron at a charge of −3 is bound hardly more deeply, if at all, than one that traps itself in the perfect crystal, which gains 0.99 eV with its self-interaction avoided. So it may belong or pass to the host, and that charge may not be stable. Only the nearest neighbours are listed, so longer bonds may be left out. In such a compound of Ta, HSE06's gap may be too wide as well as too narrow, and the levels' depths err with it. The edges' error also passes into the formation energies of charged states, and of those with a shallow or localised carrier.", "The remaining notes are on the crystal's structure and ground state.", "The crystal lies 17 meV per atom above another structure of this formula, one built by analogy with a form of BaNb₂O₆, in space group Pbam."]}, "run_times": {"this_property": ["Our DFT code, r²SCAN single point (9 atoms, 81 k-points): 4 s on 4 vCPUs (AMD EPYC 9R45).", "Our DFT code, HSE06 single point with band energies (9 atoms, 4×4×4 k-mesh, bands at 5 k-points): 67 s on 16 vCPUs (Intel Xeon).", "Our DFT code, r²SCAN single point with band energies (9 atoms, 180 k-points, bands at 4 k-points): 8 s on 4 vCPUs (Intel Xeon 6975P-C).", "Our DFT code, r²SCAN DFPT Γ-point phonons, permittivity and Born charges with their ground state (9 atoms, 81 k-points, further k-points of its own for the field's response): 13 s on 16 vCPUs (AMD EPYC).", "pydefect, finite-size charge corrections, 27 runs: 2 to 5 s each on 4 vCPUs, summing to 69 s.", "Our DFT code, r²SCAN single point, 6 runs (72 atoms, 1 k-point): from 30 s to 74 s (spin-polarised) on 4 vCPUs (Intel Xeon), summing to 6.1 min.", "Its runs, timed or not, include those on the perfect crystal, and any on an element, but not those behind its hull of competing phases."]}}